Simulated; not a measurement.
{"formula": "ZnAl2Se4", "space_group": "I-4", "property": "surface energy and band edges", "of": {"face": "(1 0 0)", "termination": "half a plane of Se, with ZnAl2 at 1.43 Å beneath it as cut"}, "method": {"name": "r²SCAN on a slab, with HSE06 for the band edges that are marked so", "program": "dft", "known_error": "In our tests on ten faces, ionisation energies were on average 0.4 eV off in HSE06 and 0.8 in r²SCAN, and up to 1.1 and 1.7 too low (MgO), and seven faces' affinities 0.3 and 0.4 eV off on average, and up to 0.9 and 1.2; the surface energy is untested."}, "notes": ["The band edges are the crystal's own, and leave out the face's states in the gap.", "The cut leaves half of one plane on each side, and a face that ends in a whole plane can have very different values.", "The cut breaks 3.3 Al–Se (2.40 Å) and 3.3 Zn–Se (2.47 Å) bonds per nm², for the two new faces together.", "The slab is bare and stoichiometric. A learned potential (PET-OMat) chose its cut and starting positions, from which r²SCAN relaxed it, with its middle held. A reconstruction may have been missed.", "The remaining notes are on the crystal's structure and ground state.", "The gap in r²SCAN is typically 20 to 30% too narrow, by our tests."], "caution": "The crystal's structure or ground state is in some doubt; see the notes after the results.", "structure": {"cell": {"a": 5.571, "c": 10.909}, "sites": [["Zn", "2a", 0, 0, 0], ["Al", "2b", 0, 0, 0.5], ["Al", "2c", 0, 0.5, 0.25], ["Se", "8g", 0.2385, 0.2511, 0.6313]], "relaxed_in": "r²SCAN", "starting_structure": "a measured one from the Crystallography Open Database", "slab": {"atoms": 42, "thickness_A": 16.7, "surface_cell": {"a": 5.57, "b": 10.91, "gamma": 90.0}}}, "values": {"surface_energy_J_per_m2": 0.56, "ionisation_energy_eV": 7.11, "electron_affinity_eV": 4.24, "ionisation_energy_hse06_eV": 7.44, "electron_affinity_hse06_eV": 4.13, "gap_at_face_eV": 1.87, "filled_surface_states_above_valence_top_eV": 1.01, "tensile_surface_stress_averaged_over_directions_N_per_m": 0.0, "outer_atoms_move_out_from_slab_middle_A": {"Se": 0.11}}, "ground_state": {"method": "r²SCAN", "program": "dft", "energy_above_hull_meV_per_atom": 0, "magnetic_order": "none"}, "notes_on_the_results": {"notes": ["The remaining notes are on the crystal's structure and ground state.", "Only estimates put some other structures of this formula higher, so one may still be lower. They rest partly on a stored DFT result in the DFT code's r²SCAN+rVV10, shifted by a fit to the scale of the DFT code's r²SCAN, and partly on a structure that a learned potential relaxed, and DFT didn't."]}, "run_times": {"this_property": ["The learned potential PET-OMat, first guess at the structure, which DFT may not use (7 atoms): 9 s on 4 vCPUs (AMD EPYC).", "The learned potential PET-OMat, screening and relaxations of candidate slabs, 4 runs (at most 128 atoms): from 32 s (1 face) to 3.1 min (13 faces) on 16 vCPUs, summing to 6.0 min.", "r²SCAN single point, 22 runs: from 17 s (56 atoms, 2 k-points, cell with vacuum) to 2.6 min (42 atoms, 81 k-points, cell with vacuum) on 16 vCPUs (AMD EPYC), summing to 19 min.", "r²SCAN single point, 9 runs: from 19 s (14 atoms, 45 k-points) to 1.7 min (28 atoms, 6 k-points, cell with vacuum) on 4 vCPUs, summing to 7.0 min.", "r²SCAN relaxation in a fixed cell, 8 runs (cell with vacuum): from 31 s (28 atoms, 6 k-points, 5 steps) to 2.2 min (84 atoms, 6 k-points, 6 steps) on 16 vCPUs (AMD EPYC), summing to 9.9 min.", "r²SCAN single point with band energies, 4 runs (cell with vacuum): from 61 s (42 atoms, 8 k-points, bands at 18 k-points) to 3.4 min (84 atoms, 6 k-points, bands at 17 k-points) on 16 vCPUs (AMD EPYC), summing to 9.0 min.", "r²SCAN single point with band energies (7 atoms, 4×4×4 k-mesh, bands at 1 k-point): 19 s on 4 vCPUs (Intel Xeon).", "HSE06 single point with band energies (7 atoms, 4×4×4 k-mesh, bands at 2 k-points): 18 s on 16 vCPUs (AMD EPYC).", "HSE06 single point, 4 runs (cell with vacuum): from 12 min (56 atoms, 2 k-points) to 75 min (56 atoms, 4 k-points) on 16 vCPUs (AMD EPYC), summing to 2.2 h.", "Together these used 48 vCPU-hours.", "These runs were for 7 cuts of its faces together."]}}